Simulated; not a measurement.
{"series": "The residual resistivity of Ni2Si (δ phase) with O between the sites", "what_changes": "their number", "about": "These values are gathered from the members' own records, and the series may have further members that aren't given here. A pair of members is compared in the methods that have both. The methods disagree on it if two put it in opposite orders, each by more than any stated margin, and it's otherwise too close to tell if one is within that margin. Signs are counted likewise. A percentage is null where the mean size is within the margin. Agreement between methods doesn't show that they're right.", "quantities": [{"quantity": "the residual resistivity, in µΩ·cm", "methods_and_checks": ["The Kubo–Greenwood formula on plane-wave DFT in VASP, with our own extrapolation from an added scattering rate η to none, in three random supercells of about 200 sites, with their atoms at rest after relaxations by a learned potential and then PBEsol. That potential alone chose the place between the sites. The cells' scatter leaves a value unsure by several per cent or more, in all the methods alike, so close members' order is unsure. We didn't calculate whether a crystal would hold so much disorder. We compared about 680 of our results with about 3 defects for each 100 sites, in PBEsol, with the dilute limit by another method and program, which they needn't match exactly. In hosts with ample carriers, about 530 defects with no spin gave a median of 0.99 times that limit, with four fifths between 0.78 and 1.22 times, and all between 0.3 and 2.5. Another 70 weak scatterers, whose limit is under 5 µΩ·cm, gave 0.8 to 2.3 times, and 34 that were run with spin 0.2 to 1.9. In semimetals and other hosts with few carriers, 46 gave 0.1 to 3.3 times. That leaves out the cases that we call unresolved and ten whose guests lay in another place, and no larger amount was compared. The functionals share these errors, so their spread is no bound on them. This method narrowly passed its lab check on crystals. r²SCAN (or PBEsol, for three with moments) was off by a factor of 1.32 on average, where our limit for passing is 1.35, against the measured residual resistivities of 21 crystals with 2 to 26% of vacancies or solutes. It gave 0.6 to 1.3 times the measured value, but 3.5 times for one nitride whose perfect crystal is unstable. It put in the right order all ten pairs that differ only in amount, and whose measured values differ by over 20%. None had interstitials or exchanged atoms, and none was of NiAl, TiN, Ru, Mo, Rh or Ir."], "members": [{"member": "3.1 for each 100 of all its sites", "r²SCAN": 74.3, "PBEsol": 74.4, "LDA": 73.2}, {"member": "6.2 for each 100 of all its sites", "r²SCAN": 128.0, "PBEsol": 127.0, "LDA": 126.0}, {"member": "12.0 for each 100 of all its sites", "note": "A cell changed its shape by 5%, which a film's surroundings might not allow. A relaxation stopped early, with forces of up to 0.17 eV/Å and pressures of up to 0.5 GPa.", "r²SCAN": 192.0, "PBEsol": 189.0, "LDA": 188.0}], "agreement": {"margin": 2.0, "all methods": {"on_each_member's_sign": {"agree": 3, "disagree": 0}, "on_each_pair's_order": {"agree": 3, "disagree": 0}}, "PBEsol against r²SCAN": {"on_each_member's_sign": {"agree": 3, "disagree": 0}, "on_each_pair's_order": {"agree": 3, "disagree": 0}, "mean_difference": -1.3, "mean_absolute_difference_as_percent_of_the_mean_size": 1.0, "mean_absolute_difference_in_changes_between_members_as_percent_of_their_mean_size": 2.6}, "LDA against r²SCAN": {"on_each_member's_sign": {"agree": 3, "disagree": 0}, "on_each_pair's_order": {"agree": 3, "disagree": 0}, "mean_difference": -2.37, "mean_absolute_difference_as_percent_of_the_mean_size": 1.8, "mean_absolute_difference_in_changes_between_members_as_percent_of_their_mean_size": 2.5}}}]}